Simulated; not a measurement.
{"formula": "Bi2Te3", "space_group": "R-3m", "property": "the optical frequencies, with the atoms that move in each", "method": {"name": "lattice dynamics at Γ, starting from the crystal as relaxed in PBE0", "program": "our DFT code", "run_in": "PBE0", "as_run": ["Our DFT code calculated the vibrations at Γ by perturbation theory in PBE0, for the relaxed crystal. The force constants come from a coarser k-mesh than usual, and are corrected by the change that r²SCAN shows between the two."], "in_general": "The harmonic frequencies at the zone centre of the primitive cell are calculated in the ground state's own method and magnetic order, for a metal or an insulator. They leave out the longitudinal shift, anharmonicity and the rest of the zone, so they can't show that a crystal is stable. Against 15 or more crystals' measurements, r²SCAN's and HSE06's highest frequency was typically 2 or 3% off, more if soft. Our DFT code gives the force constants, or VASP the forces on displaced atoms, from which our own scripts take them. The scripts impose the crystal's symmetry and the acoustic sum rule, and find the modes."}, "notes": ["Our DFT code calculated the vibrations at Γ by perturbation theory in PBE0, for the relaxed crystal. The force constants come from a coarser k-mesh than usual, and are corrected by the change that r²SCAN shows between the two."], "structure": {"cell": {"a": 4.385, "c": 32.779}, "sites": [["Bi", "6c", 0, 0, 0.3957], ["Te", "3a", 0, 0, 0], ["Te", "6c", 0, 0, 0.2192]], "relaxed_in": "PBE0", "starting_structure": "a measured one from the Crystallography Open Database"}, "values": {"lowest_optical_vibration_at_Γ_in_cm⁻¹": 37, "highest_vibration_at_Γ_without_the_longitudinal_shift_in_cm⁻¹": 150}, "notes_on_the_results": {"notes": ["Optical vibrations at Γ in cm⁻¹, each with the element that has the largest share of its kinetic energy: 37 (×2, 71% Bi), 58 (52% Bi), 58 (×2, 57% Te), 105 (×2, 96% Te), 109 (×2, 71% Te), 114 (98% Te), 142 (55% Te), 150 (52% Te). In a polar crystal these are the transverse frequencies.", "Each element's frequency in cm⁻¹, if one of its atoms moved in every primitive cell, all in step, with the other atoms held, as a root mean square over sites and directions: Bi 76 and Te 94. The root mean square of all the frequencies at Γ, with the three acoustic ones as zero, is 87 cm⁻¹."]}, "run_times": {"this_calculation": ["Our DFT code, PBE0 DFPT Γ-point phonons with their ground state (5 atoms, 100 k-points): 10 min on 32 vCPUs (AMD EPYC).", "Our DFT code, r²SCAN DFPT Γ-point phonons with their ground state, 2 runs (5 atoms): 2.5 min (144 k-points) and 3.7 min (100 k-points) on 16 vCPUs (Intel Xeon).", "Together these used 7.3 vCPU-hours."]}}